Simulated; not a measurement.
{"formula": "SrTiTeO6", "space_group": "P-31c", "property": "electric field gradients and quadrupole couplings", "method": {"name": "r²SCAN", "program": "dft", "known_error": "In our tests on 74 crystals, 83 quadrupole couplings of various elements lay typically 10% from the measured ones, and within 25% four times in five, though small ones can be far off."}, "notes": ["The gradients are for atoms at rest. Vzz is the tensor's principal value of largest size. A coupling is the size of eQVzz/h, for the isotope's tabulated quadrupole moment Q (Stone, IAEA, INDC(NDS)-0833, 2021).", "Spin–orbit coupling is left out, which can move the gradients at and beside Te. In our tests it moved some heavy elements' by next to nothing, and Bi's in Bi₂Se₃ by over half.", "The remaining notes are on the crystal's structure and ground state.", "In a wide-gap oxide of Ti, V, Nb, Ta, Mo or W, the gap in r²SCAN is typically 0 to 15% below the measured edge of absorption, by our tests."], "values": {"sites": {"Sr": {"Vzz_1e21_V_per_m2": -3.41, "asymmetry": 0.0, "isotope": "87Sr", "quadrupole_coupling_size_MHz": 25.2, "highest_NQR_line_MHz": 4.19}, "Ti": {"Vzz_1e21_V_per_m2": 1.65, "asymmetry": 0.0, "Vzz_axis": "along c", "isotope": "49Ti", "quadrupole_coupling_size_MHz": 9.87, "highest_NQR_line_MHz": 2.12}, "Te": {"Vzz_1e21_V_per_m2": 0.7, "asymmetry": 0.0}, "O": {"Vzz_1e21_V_per_m2": 9.05, "asymmetry": 0.2, "isotope": "17O", "quadrupole_coupling_size_MHz": 5.6, "highest_NQR_line_MHz": 1.67}}}, "structure": {"cell": {"a": 5.198, "c": 10.709}, "sites": [["Sr", "2b", 0, 0, 0], ["Ti", "2c", "1/3", "2/3", 0.25], ["Te", "2d", "2/3", "1/3", 0.25], ["O", "12i", 0.006, 0.3852, 0.649]], "relaxed_in": "r²SCAN", "starting_structure": "a calculated one from the Alexandria database"}, "ground_state": {"method": "r²SCAN", "program": "dft", "energy_above_hull_meV_per_atom": 0, "magnetic_order": "none"}, "run_times": {"this_property": ["r²SCAN single point with electric field gradients (18 atoms, 196 k-points): 15 s on 4 vCPUs (AMD EPYC)."]}}